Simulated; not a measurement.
{"formula": "MgZr4Ru5", "space_group": "P4/mmm", "property": "optical response and colour of a metal", "method": {"name": "r²SCAN", "program": "dft", "known_error": "In our tests on 21 metals, its reflectance near 633 nm missed the measured one by 4 percentage points in the median, but by 19 to 28 in copper, TiN and AuAl₂, and in an earlier test by 38 in VN."}, "notes": ["The spectrum is that of independent particles, without local fields or spin–orbit coupling. The free electrons' damping isn't calculated, but taken as 0.1 eV. The transitions between bands are smeared by 0.1 eV, and their lifetimes, which would smooth peaks and dips, are left out.", "A reflectance is a flat surface's at normal incidence, and the colour is that of its mirror reflection in daylight. They and ε are means over polarisations. The film is free-standing and has that mean ε, and the sunlight is AM1.5G. The sphere is far smaller than the wavelength, and a value for a range is a mean over photon energy. The dip is the lowest clear local minimum from 390 to 750 nm, and its place is only rough.", "The lowest plasmon is taken as the first energy at which ε₁ rises through zero with an ε₂ under 2, or under 5 if that zero is sharp. The strongest peak of energy loss can lie far higher. Over 8 eV ε₁ often grazes zero, so the plasmon can be many eV wide, and another zero could have counted. Its energy hasn't been tested against measurement."], "structure": {"cell": {"a": 3.248, "c": 16.02}, "sites": [["Mg", "1a", 0, 0, 0], ["Zr", "2g", 0, 0, 0.1905], ["Zr", "2g", 0, 0, 0.3969], ["Ru", "1d", 0.5, 0.5, 0.5], ["Ru", "2h", 0.5, 0.5, 0.0997], ["Ru", "2h", 0.5, 0.5, 0.2989]], "relaxed_in": "r²SCAN", "starting_structure": "a calculated one from the Alexandria database"}, "values": {"unscreened_plasma_energy_of_free_electrons_eV": 4.85, "least_unscreened_plasma_energy_over_polarisations_eV": 4.49, "polarisation_of_plasmon_and_onset": "across c", "lowest_plasmon_eV": 12.3, "interband_onset_eV": null, "reflectance_percent": {"450 nm": 50, "550 nm": 47, "633 nm": 50, "650 nm": 50}, "permittivity_at_633_nm": {"ε1": 5.1, "ε2": 19}, "dip_in_reflectance": {"wavelength_nm": 540, "reflectance_percent": 47}, "interband_ε2": {"0.5 eV": 33, "0.75 eV": 19, "1 eV": 19, "1.25 eV": 19, "1.5 eV": 25, "2 eV": 19, "3 eV": 20, "5 eV": 13}, "colour_CIELAB": {"L*": 74, "a*": 2, "b*": -3, "C*": 4}, "sunlight_absorbed_by_an_opaque_piece_percent": 45, "daylight_through_a_10_nm_film_percent": 24, "width_of_hyperbolic_range_eV": 0.0, "absorption_of_a_small_sphere_in_water_um2_per_um3": {"400 to 700 nm": 10, "700 to 1350 nm": 5.6}, "mean_interband_ε2_from_800_to_2500_nm": 21}, "ground_state": {"method": "r²SCAN", "program": "dft", "energy_above_hull_meV_per_atom": 32, "magnetic_order": "none"}, "notes_on_the_results": {"notes": ["The free electrons' plasma energy is 4.85 eV (5.0 across c and 4.5 along c). The plasmon is given for light polarised across c, where the crystal conducts best. That polarisation's ε₁ first rises through zero at 1.06 eV, but with an ε₂ of 20 that is too damped to count as a plasmon. The lowest zero that is sharp, or has little loss, is the plasmon at 12.30 eV.", "Up to 8 eV, the mean ε₂ of the transitions between bands has local peaks of 24 at 1.6 eV and 23 at 3.4 eV. For light polarised across c, the ε₂ of the transitions between bands is already over 1 at 0.3 eV, the lowest energy that is looked at, so no onset is given. A clear window, in which it stays under 1 just above the plasmon, is looked for only where the plasmon lies under 5 eV.", "At 633 nm, depending on the polarisation, it reflects 51% across c and 46% along c, a contrast of 5 points.", "The absorption of a small sphere of it in water has no strong, clear peak between 0.5 and 5 eV, but rises to 40 μm² per μm³ by 5 eV. The sphere's plasmon needs ε₁ near −3.5 and a small ε₂.", "From 3.59 eV to 3.88 eV, ε₁ is negative for one polarisation and positive for another, and that is the widest of several such stretches. But to count as hyperbolic it has to be larger in size than ε₂ in both, and no such range is 0.05 eV wide. Within that stretch it comes nearest at 3.84 eV, where ε is −1.1 + 20i across c and 1.2 + 21i along c."]}, "run_times": {"this_property": ["r²SCAN single point with independent-particle optics (10 atoms, 507 k-points, 167 bands, k·p interpolation between the k-points): 1.7 min on 4 vCPUs (Intel Xeon)."]}}